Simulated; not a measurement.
{"formula": "La4As3Te", "space_group": "Pmmm", "property": "Bader charges", "method": {"name": "r²SCAN+rVV10, with Bader's analysis of the density", "program": "our DFT code", "known_error": "In our tests on over 100 crystals, our DFT code's and VASP's mean charges of an element differed by 0.01 e in the median, and by about 0.3 e at most, in perchlorates, where our DFT code's match a calculation with all the electrons."}, "notes": ["A Bader charge is not an oxidation state: in a salt it's usually smaller, and in an alloy it also counts how the atoms share the space.", "Our own script averages the atoms' charges, and gives any maximum of the density on a bond between two like atoms of a non-metal or metalloid to those atoms.", "Electrons between the atoms, as in an electride, count as an atom's unless the density has a maximum there.", "The values leave out spin–orbit coupling."], "values": {"mean_charges_e": {"La": 1.63, "As": -1.73, "Te": -1.33}, "mean_basin_volumes_Å3": {"La": 23.4, "As": 36.6, "Te": 40.3}}, "structure": {"cell": {"a": 4.398, "b": 6.25, "c": 8.865}, "sites": [["La", "1a", 0, 0, 0], ["La", "1c", 0, 0, 0.5], ["La", "2t", 0.5, 0.5, 0.2317], ["As", "1e", 0, 0.5, 0], ["As", "2s", 0.5, 0, 0.2512], ["Te", "1g", 0, 0.5, 0.5]], "relaxed_in": "r²SCAN+rVV10", "starting_structure": "a calculated one from the Alexandria database"}, "ground_state": {"method": "r²SCAN+rVV10", "program": "our DFT code", "energy_above_hull_meV_per_atom": 19, "magnetic_order": "none"}, "run_times": {"this_property": ["Our DFT code, r²SCAN+rVV10 single point with Bader charges (8 atoms, 360 k-points): 38 s on 4 vCPUs (AMD EPYC)."]}}